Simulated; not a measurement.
{"formula": "ScTiPt2Cu2Al2", "space_group": "P-4m2", "property": "plasma frequency and Fermi velocity", "method": {"name": "r²SCAN", "program": "The DFT code and BoltzTraP2 26.3.1", "known_error": "In our tests on 28 metals, its plasma frequencies missed the measured ones by 13% in the median and were mostly too high, most of all in the magnets Fe and FeSn, at 1.7 and 2.6 times the measured."}, "notes": ["BoltzTraP2 interpolated the bands from 168 irreducible k-points. The sums over the Fermi surface are at 300 K, without spin–orbit coupling. The plasma frequency is Drude's, unscreened. All electrons are taken to have one mean free path λ, which isn't calculated. Correlations that make electrons heavier are left out."], "values": {"plasma_frequency_eV": 3.49, "rms_fermi_velocity_1e5_m_per_s": 3.7, "resistivity_times_mean_free_path_1e-16_ohm_m2": 15.8, "lowest_plasma_frequency_eV": 3.35, "highest_plasma_frequency_eV": 3.56, "resistivity_times_mean_free_path_along_best_axis_1e-16_ohm_m2": 15.4, "resistivity_times_mean_free_path_along_worst_axis_1e-16_ohm_m2": 16.9}, "structure": {"cell": {"a": 4.373, "c": 6.208}, "sites": [["Sc", "1a", 0, 0, 0], ["Ti", "1c", 0.5, 0.5, 0.5], ["Pt", "2g", 0, 0.5, 0.2665], ["Cu", "2g", 0, 0.5, 0.7345], ["Al", "1b", 0.5, 0.5, 0], ["Al", "1d", 0, 0, 0.5]], "relaxed_in": "r²SCAN", "starting_structure": "a calculated one from the Open Quantum Materials Database"}, "ground_state": {"method": "r²SCAN", "program": "dft", "energy_above_hull_meV_per_atom": 29, "magnetic_order": "none"}, "notes_on_the_results": {"notes": ["The plasma frequency is 3.56 eV in the ab plane and 3.35 along c, with a root mean square of 3.49. On their own k-mesh, these sums have 0.51 states per eV and atom at the Fermi level.", "The resistivity times λ is 15.4 × 10⁻¹⁶ Ω m² in the ab plane and 16.9 along c, with a harmonic mean of 15.8."]}, "run_times": {"this_property": ["r²SCAN single point with band energies, 2 runs (8 atoms, 392 k-points): 14 s (bands at 75 k-points) and 22 s (bands at 168 k-points) on 4 vCPUs (AMD EPYC).", "r²SCAN single point with band energies (8 atoms, 392 k-points, bands at 320 k-points): 15 s on 16 vCPUs (AMD EPYC).", "BoltzTraP2, band interpolation and Boltzmann transport, 2 runs (8 atoms, 6 bands): 3 s (75 irreducible k-points) and 4 s (168 irreducible k-points) on 4 vCPUs (AMD EPYC).", "Together these used 6.9 vCPU-minutes."]}}